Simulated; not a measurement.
{"material": "amorphous Sm₀.₉Nb₀.₁O₁.₁₆N₀.₂₉ on GaN", "family": "amorphous insulators on GaN and silicon carbide", "design": {"channel": "GaN", "host": "Sm", "guest": "Nb", "share": 0.1, "nitrogen": 0.2}, "what": "one cell of amorphous Sm₀.₉Nb₀.₁O₁.₁₆N₀.₂₉", "formula": "Nb4Sm36N12O46", "method": "Quenched from the melt with the learned potential PET-MAD, which also gave the vibrations, and relaxed with its cell in r²SCAN (our DFT code). The gap with vibrations is from one snapshot, so its difference from the gap at rest is noisy. A gap is at Γ. It passes over one filled level for every 20 anions, and up to as many empty ones that are spread over fewer than ten atoms. The optical permittivity is from r²SCAN in VASP.", "check_against_measurements": {"summary": "Barriers for holes were compared with 18 photoemission values from three groups, mostly of simple oxides on GaN. A change of insulator within one group's values was 0.63 eV off, against 1.03 eV for predicting no change, but among the metal oxides alone it was hardly better than predicting no change. Barriers for electrons failed the same check (1.6 eV off, no better than no change), and oxynitrides, the interface's own dipole and the other properties are unchecked.", "properties": {"barrier for holes": {"bar": "missed, with an error in a change of 0.63 eV, where 0.5 was allowed and predicting no change gives 1.03", "least_change_taken_as_resolved": "0.65 eV"}}, "failed": {"barrier for electrons": "an error in a change of 1.63 eV, against a bar of 0.50 and 1.60 for predicting no change"}}, "known_limit": "Against 12 measured cases on GaN and SiC, ten of this method's conduction edges were within about 0.8 eV, as often high as low. MgO's was about 3 eV too low, and that of an oxide of Al and Ti 1.5 eV too high. So a change in the barrier for electrons between insulators was no better than predicting none. Where our DFT code holds a lanthanide's 4f shell in the core, it uses pslibrary's PAW files with an added f projector. That projector was set by agreement with VASP, so a repeat in VASP isn't wholly independent.", "caveats": ["The learned potential treated Sm as Y. DFT has Sm with its 4f shell in the core, so the edges leave out any 4f levels.", "By our own rule, a cell is partly crystallised if its cations' strongest Bragg peak is over half a perfect crystal's. Glassy ones have 0.15 to 0.4 of it, and some lie between.", "The hybrid's gaps of these glasses can miss those of real films by about 2 eV either way. Silica's is 9.9 eV against a measured 8.9 (Afanas'ev and Stesmans, 2000), and MgO's barriers on GaN are 2.3 eV for holes and 0.1 for electrons, against a measured 1.2 and 2.8 (Supardan and colleagues, 2019)."], "quench_ps": 13.8, "partly_crystallised": false, "density_g_cm3": 6.574, "optical_permittivity_zz": 4.363, "gap_ev": {"r2scan": 2.727, "hse06": 3.443, "dielectric_dependent_pbe0": 4.014, "dielectric_dependent_pbe0_with_vibrations": 3.899}, "cations": {"Nb": {"anions_around": 4.75, "median_bond_angstrom": 1.956}, "Sm": {"anions_around": 5.833, "median_bond_angstrom": 2.362}}, "largest_force_left_ev_angstrom": 0.054, "structure_from_learned_potential": {"lattice_angstrom": [[11.678, 0.0, 0.0], [0.0, 11.678, 0.0], [0.0, 0.0, 11.678]], "sites_fractional": [["Nb", 0.6571, 0.9098, 0.0219], ["Sm", 0.6497, 0.9718, 0.3946], ["Nb", 0.6454, 0.6379, 0.7506], ["Sm", 0.7484, 0.9062, 0.693], ["Sm", 0.4161, 0.6594, 0.0222], ["O", 0.0076, 0.7389, 0.2935], ["N", 0.7491, 0.1381, 0.3284], ["Sm", 0.1932, 0.0548, 0.2893], ["O", 0.0671, 0.2024, 0.2097], ["O", 0.9413, 0.226, 0.9479], ["N", 0.9746, 0.4519, 0.7825], ["N", 0.5953, 0.0139, 0.1514], ["O", 0.5333, 0.5486, 0.6369], ["Sm", 0.4613, 0.2602, 0.3902], ["O", 0.1209, 0.407, 0.4721], ["O", 0.7347, 0.5538, 0.1388], ["O", 0.5828, 0.282, 0.5312], ["O", 0.3338, 0.2127, 0.2497], ["Sm", 0.1152, 0.5505, 0.8719], ["N", 0.3116, 0.9737, 0.1595], ["Sm", 0.1996, 0.7702, 0.7087], ["O", 0.0434, 0.723, 0.8102], ["Nb", 0.7198, 0.1225, 0.1647], ["O", 0.9117, 0.0879, 0.5311], ["Sm", 0.9511, 0.1541, 0.3659], ["O", 0.6711, 0.2357, 0.7533], ["Sm", 0.4663, 0.8693, 0.8046], ["Sm", 0.9092, 0.8719, 0.2032], ["O", 0.1514, 0.3533, 0.9184], ["O", 0.0038, 0.9911, 0.3104], ["O", 0.3759, 0.1537, 0.5255], ["O", 0.4909, 0.7029, 0.2031], ["N", 0.6057, 0.779, 0.6848], ["Sm", 0.5057, 0.1831, 0.675], ["N", 0.0343, 0.8892, 0.0589], ["Sm", 0.6492, 0.4587, 0.4951], ["Sm", 0.7599, 0.1916, 0.5696], ["Sm", 0.6199, 0.4096, 0.1251], ["O", 0.4859, 0.8836, 0.4222], ["O", 0.8885, 0.2233, 0.7335], ["Sm", 0.8179, 0.599, 0.9812], ["O", 0.5127, 0.6279, 0.8509], ["O", 0.3431, 0.3959, 0.4192], ["O", 0.3069, 0.7976, 0.8763], ["Sm", 0.6662, 0.6917, 0.2485], ["Sm", 0.2255, 0.2777, 0.5701], ["Sm", 0.0134, 0.0609, 0.6788], ["Sm", 0.4899, 0.7209, 0.5274], ["O", 0.262, 0.7283, 0.1268], ["N", 0.0872, 0.6944, 0.5612], ["Sm", 0.7951, 0.4, 0.7313], ["O", 0.3702, 0.309, 0.7212], ["O", 0.3757, 0.2332, 0.9869], ["O", 0.5269, 0.8221, 0.9914], ["O", 0.1673, 0.0628, 0.9434], ["O", 0.1412, 0.177, 0.4329], ["Sm", 0.0519, 0.8471, 0.4563], ["Sm", 0.4279, 0.5332, 0.294], ["Sm", 0.0219, 0.0982, 0.0556], ["N", 0.2283, 0.9089, 0.3983], ["O", 0.6564, 0.0292, 0.579], ["O", 0.0031, 0.5995, 0.0193], ["O", 0.781, 0.7907, 0.0512], ["O", 0.8911, 0.9907, 0.8081], ["Sm", 0.3559, 0.8235, 0.2805], ["Sm", 0.3214, 0.9707, 0.5456], ["Sm", 0.7785, 0.1438, 0.8842], ["Sm", 0.2059, 0.5659, 0.5075], ["O", 0.684, 0.243, 0.0577], ["N", 0.1264, 0.2135, 0.721], ["O", 0.5728, 0.3968, 0.3097], ["O", 0.3446, 0.6595, 0.411], ["N", 0.8251, 0.0363, 0.0781], ["O", 0.8017, 0.3667, 0.5401], ["O", 0.2488, 0.5683, 0.694], ["O", 0.7559, 0.5669, 0.6401], ["O", 0.7479, 0.8443, 0.3116], ["Sm", 0.9317, 0.8399, 0.9127], ["Sm", 0.9282, 0.6681, 0.6581], ["Nb", 0.0258, 0.3, 0.8223], ["Sm", 0.2196, 0.8898, 0.0171], ["N", 0.4532, 0.4838, 0.107], ["O", 0.2964, 0.5343, 0.9289], ["O", 0.1488, 0.9388, 0.6338], ["O", 0.7118, 0.5008, 0.8683], ["N", 0.6593, 0.9764, 0.8785], ["O", 0.8868, 0.8368, 0.5937], ["Sm", 0.2985, 0.3923, 0.0515], ["Sm", 0.1051, 0.6436, 0.1702], ["O", 0.4016, 0.0454, 0.76], ["Sm", 0.3978, 0.4935, 0.7664], ["Sm", 0.2771, 0.1704, 0.8431], ["Sm", 0.4212, 0.1107, 0.1169], ["Sm", 0.1787, 0.3323, 0.3121], ["O", 0.3719, 0.8157, 0.6419], ["O", 0.5953, 0.6151, 0.4008], ["O", 0.7928, 0.7194, 0.8184], ["O", 0.2045, 0.4801, 0.2022]]}, "structure_after_r2scan": {"lattice_angstrom": [[11.842, 0.2, 0.248], [0.2, 12.2, -0.428], [0.248, -0.428, 11.718]], "sites_fractional": [["Nb", 0.656, 0.919, 0.0227], ["Sm", 0.6128, 0.9774, 0.3656], ["Nb", 0.6537, 0.6477, 0.7292], ["Sm", 0.754, 0.9273, 0.6594], ["Sm", 0.4238, 0.6695, 0.0196], ["O", 0.9994, 0.7561, 0.2881], ["N", 0.7343, 0.1382, 0.3287], ["Sm", 0.1848, 0.057, 0.3249], ["O", 0.0488, 0.2356, 0.2368], ["O", 0.9519, 0.2205, 0.9615], ["N", 0.9669, 0.4506, 0.8037], ["N", 0.5805, 0.0319, 0.1563], ["O", 0.5457, 0.5581, 0.6202], ["Sm", 0.4678, 0.2603, 0.3853], ["O", 0.1217, 0.4096, 0.4811], ["O", 0.7533, 0.5529, 0.1207], ["O", 0.576, 0.2976, 0.5387], ["O", 0.3224, 0.2021, 0.2643], ["Sm", 0.1287, 0.5494, 0.8654], ["N", 0.297, 0.9601, 0.1862], ["Sm", 0.1969, 0.7787, 0.7168], ["O", 0.0341, 0.7135, 0.8111], ["Nb", 0.7068, 0.1285, 0.1655], ["O", 0.8829, 0.0492, 0.533], ["Sm", 0.9379, 0.1883, 0.3815], ["O", 0.6771, 0.2147, 0.7409], ["Sm", 0.4734, 0.8689, 0.8073], ["Sm", 0.9013, 0.889, 0.1986], ["O", 0.1483, 0.3646, 0.9334], ["O", 0.0005, 0.0276, 0.2755], ["O", 0.3681, 0.155, 0.526], ["O", 0.4922, 0.7063, 0.2023], ["N", 0.6206, 0.7803, 0.6712], ["Sm", 0.4995, 0.1825, 0.6775], ["N", 0.0201, 0.9052, 0.0377], ["Sm", 0.6646, 0.4501, 0.4739], ["Sm", 0.7371, 0.1763, 0.5469], ["Sm", 0.6424, 0.416, 0.0651], ["O", 0.4658, 0.8799, 0.425], ["O", 0.9001, 0.2292, 0.7482], ["Sm", 0.8445, 0.5819, 0.9572], ["O", 0.533, 0.639, 0.8418], ["O", 0.3479, 0.3976, 0.421], ["O", 0.3114, 0.7946, 0.8815], ["Sm", 0.673, 0.6921, 0.231], ["Sm", 0.2218, 0.2858, 0.5841], ["Sm", 0.0197, 0.0817, 0.6603], ["Sm", 0.4998, 0.721, 0.5153], ["O", 0.2529, 0.722, 0.1284], ["N", 0.0964, 0.6967, 0.5569], ["Sm", 0.7991, 0.3847, 0.7228], ["O", 0.3669, 0.3148, 0.7327], ["O", 0.3827, 0.235, 0.9894], ["O", 0.5199, 0.8432, 0.0005], ["O", 0.2051, 0.074, 0.001], ["O", 0.1014, 0.1704, 0.4863], ["Sm", 0.0313, 0.8365, 0.4629], ["Sm", 0.4459, 0.5263, 0.2839], ["Sm", 0.0245, 0.1035, 0.0825], ["N", 0.2073, 0.9126, 0.4257], ["O", 0.6207, 0.032, 0.559], ["O", 0.0216, 0.5955, 0.0265], ["O", 0.772, 0.8009, 0.0465], ["O", 0.891, 0.9976, 0.7847], ["Sm", 0.3369, 0.8141, 0.2927], ["Sm", 0.3254, 0.9701, 0.5638], ["Sm", 0.7841, 0.1422, 0.8852], ["Sm", 0.2227, 0.5615, 0.5065], ["O", 0.6924, 0.2369, 0.0543], ["N", 0.1291, 0.2231, 0.7412], ["O", 0.5762, 0.3852, 0.3024], ["O", 0.3533, 0.655, 0.4109], ["N", 0.8087, 0.0335, 0.075], ["O", 0.8192, 0.3318, 0.5055], ["O", 0.2551, 0.5619, 0.6928], ["O", 0.7664, 0.5472, 0.629], ["O", 0.7346, 0.8512, 0.3067], ["Sm", 0.9094, 0.8542, 0.8976], ["Sm", 0.9359, 0.6479, 0.6543], ["Nb", 0.0242, 0.3055, 0.8454], ["Sm", 0.21, 0.8813, 0.0316], ["N", 0.4701, 0.4933, 0.088], ["O", 0.3111, 0.5379, 0.9199], ["O", 0.1589, 0.953, 0.682], ["O", 0.7197, 0.4546, 0.8898], ["N", 0.6696, 0.9635, 0.8759], ["O", 0.8785, 0.8043, 0.5923], ["Sm", 0.3133, 0.4028, 0.0401], ["Sm", 0.1063, 0.6316, 0.1826], ["O", 0.4044, 0.0431, 0.7616], ["Sm", 0.4146, 0.4957, 0.7532], ["Sm", 0.2732, 0.1642, 0.8559], ["Sm", 0.39, 0.0957, 0.1124], ["Sm", 0.1852, 0.34, 0.3108], ["O", 0.3752, 0.8115, 0.6463], ["O", 0.6105, 0.6061, 0.3821], ["O", 0.7899, 0.6899, 0.8135], ["O", 0.2261, 0.4819, 0.2135]]}, "run_times": ["r²SCAN and HSE06 on the channel's crystal in our DFT code (4 atoms): 11 s on 16 vCPUs (Intel Xeon).", "melt, quench and vibrations of the glass with PET-MAD, 6 runs (98 atoms): 893 to 1,673 s each on 4 vCPUs (Intel Xeon).", "r²SCAN relaxation of the glass in our DFT code, 6 runs (98 atoms): 257 to 866 s each on 16 vCPUs (AMD EPYC, Intel Xeon).", "levels of the glass in our DFT code, once with HSE06 and twice with dielectric-dependent PBE0, 6 runs (98 atoms): 407 to 1,509 s each on 16 vCPUs (Intel Xeon).", "melt and quench of the insulator on the channel with PET-MAD, 10 runs (279 atoms): 781 to 1,547 s each on 16 vCPUs (AMD EPYC, Intel Xeon).", "r²SCAN relaxation of the stack in our DFT code, 10 runs (369 atoms): 558 to 919 s each on 16 vCPUs (AMD EPYC, Intel Xeon)."]}